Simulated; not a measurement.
{"formula": "FePO4", "space_group": "Pbca", "property": "effective masses", "method": {"name": "r²SCAN+U without spin–orbit coupling or phonons, as the bare bands' conductivity masses, averaged over each edge's carriers at 300 K", "program": "The DFT code and BoltzTraP2 26.3.1"}, "notes": ["A carrier's mass is the harmonic mean over directions.", "The distance to the next band is the least at one k-point, among the states within 0.1 eV of the edge.", "The moments are held in their order, which a real crystal may have lost at 300 K. Another order, even of nearly the same energy, can halve or double a heavy mass.", "Values are capped at 50 mₑ. A heavier mass is only rough, and the interpolation's noise can make it far too light.", "These masses can depend strongly on the U, and with the same U two codes differed by a quarter in one of our tests. Real carriers in such a crystal may hop as small polarons, which are left out.", "Coordinates of k are in the reciprocal axes of the conventional cell.", "The remaining notes are on the crystal's structure and ground state.", "A real form can lie above another if it is made at high pressure or temperature. DFT can also misrank two forms, as r²SCAN puts rutile above anatase, and hcp Co above bcc.", "In our tests on oxides, the gap in r²SCAN with a U missed measured ones by 0.5 eV on average, and was about as often too wide as too narrow.", "r²SCAN+U can choose the wrong magnetic order, or give one to a crystal that really has none."], "caution": "Some of these results are doubtful; see the notes after them.", "values": {"electron_mass_mₑ": "over 50", "electron_masses_by_direction_mₑ": {"along b": "over 50", "along c": "over 50", "along a": "over 50"}, "electron_density_of_states_mass_mₑ": 34, "effective_density_of_conduction_states_at_300_K_per_cm3": 4.9e+21, "conduction_bottom_at": "zone-boundary point k = (0.5, 0.5, 0)", "distance_to_the_next_conduction_band_of_its_spin_eV": 0.0, "hole_mass_mₑ": 4.9, "hole_masses_by_direction_mₑ": {"along c": 4.0, "along b": 5.2, "along a": 5.7}, "hole_density_of_states_mass_mₑ": 3.9, "effective_density_of_valence_states_at_300_K_per_cm3": 1.9e+20, "valence_top_at": "Γ", "distance_to_the_next_valence_band_of_its_spin_eV": 0.01}, "structure": {"cell": {"a": 8.724, "b": 9.284, "c": 9.416}, "sites": [["Fe", "8c", 0.0688, 0.2126, 0.1015], ["P", "8c", 0.1179, 0.6166, 0.6774], ["O", "8c", 0.0202, 0.1578, 0.9161], ["O", "8c", 0.1029, 0.6954, 0.8199], ["O", "8c", 0.1178, 0.0463, 0.204], ["O", "8c", 0.2325, 0.1586, 0.6033]], "relaxed_in": "r²SCAN+U (U = 2.5 eV on Fe)", "starting_structure": "a measured one from the Crystallography Open Database"}, "ground_state": {"method": "r²SCAN+U", "program": "dft", "energy_above_hull_meV_per_atom": 30, "magnetic_order": "antiferromagnetic"}, "notes_on_the_results": {"notes": ["The conduction band comes within 0.02 eV of its bottom at Γ too.", "Electrons, whose edge lies at the zone-boundary point k = (0.5, 0.5, 0): 66 mₑ along b, 91 along c and 350 along a, with a harmonic mean of 100. Their band comes within 0.02 eV of that edge at Γ, where the gap counts as direct. Their density-of-states mass, with all bands and valleys, is 33.6 mₑ. Two bands of one spin meet at the edge, to within 5 meV.", "The remaining notes are on the crystal's structure and ground state.", "The crystal lies 30 meV per atom above another structure of this formula, one from the Materials Project in space group P-1.", "Another structure of this formula, a measured one (COD 1518115) in space group P3_121, lies 13 meV per atom below the crystal."], "on_the_method": {"known_error": "We have no test on magnets or on bands as narrow as its electrons' and holes', whose masses depend strongly on the functional and the U, and whose real carriers often hop as small polarons."}}, "run_times": {"this_property": ["r²SCAN+U single point with band energies, 8 runs (48 atoms, 54 k-points, spin-polarised): from 47 s (bands at 1 k-point) to 6.8 min (bands at 160 k-points) on 16 vCPUs (AMD EPYC), summing to 34 min.", "BoltzTraP2, band interpolation and Boltzmann transport (48 atoms, 48 bands, 177 irreducible k-points): 9 s on 4 vCPUs (Intel Xeon).", "Together these used 9.1 vCPU-hours."]}}